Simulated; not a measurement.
{"formula": "MgSiP2", "space_group": "Pna2_1", "property": "effective masses", "method": {"name": "r²SCAN without spin–orbit coupling or phonons, as the bare bands' conductivity masses, averaged over each edge's carriers at 300 K", "program": "The DFT code and BoltzTraP2 26.3.1", "known_error": "In our tests against HSE06 with spin–orbit coupling, r²SCAN's mean masses were 8% off for the electrons of 12 semiconductors and 13% off for the holes of nine, which were mostly too light."}, "notes": ["A carrier's mass is the harmonic mean over directions.", "The distance to the next band is the least at one k-point, among the states within 0.1 eV of the edge.", "Coordinates of k are in the reciprocal axes of the conventional cell.", "The remaining notes are on the crystal's structure and ground state.", "The gap in r²SCAN is typically 20 to 30% too narrow, by our tests."], "values": {"electron_mass_mₑ": 0.6, "electron_masses_by_direction_mₑ": {"along a": 0.34, "along b": 0.67, "along c": 1.9}, "electron_density_of_states_mass_mₑ": 1.8, "effective_density_of_conduction_states_at_300_K_per_cm3": 6e+19, "conduction_bottom_at": "near k = (0.47, 0.01, 0.01)", "distance_to_the_next_conduction_band_eV": 0.0, "hole_mass_mₑ": 0.65, "hole_masses_by_direction_mₑ": {"along a": 0.3, "along b": 1.2, "along c": 2.0}, "hole_density_of_states_mass_mₑ": 0.85, "effective_density_of_valence_states_at_300_K_per_cm3": 2e+19, "valence_top_at": "Γ", "distance_to_the_next_valence_band_eV": 0.1}, "structure": {"cell": {"a": 6.572, "b": 8.043, "c": 6.348}, "sites": [["Mg", "4a", 0.0886, 0.1206, 0], ["Si", "4a", 0.0696, 0.6261, 0.0039], ["P", "4a", 0.052, 0.6073, 0.3595], ["P", "4a", 0.1026, 0.1456, 0.3999]], "relaxed_in": "r²SCAN", "starting_structure": "a calculated one from the Alexandria database"}, "ground_state": {"method": "r²SCAN", "program": "dft", "energy_above_hull_meV_per_atom": 0, "magnetic_order": "none"}, "run_times": {"this_property": ["r²SCAN single point with band energies, 6 runs (16 atoms, 36 k-points): from 6 s (bands at 39 k-points) to 66 s (bands at 320 k-points) on 16 vCPUs, summing to 3.2 min.", "r²SCAN single point with band energies (16 atoms, 36 k-points, bands at 1 k-point): 7 s on 4 vCPUs (AMD EPYC).", "BoltzTraP2, band interpolation and Boltzmann transport (16 atoms, 8 bands, 719 irreducible k-points): 25 s on 4 vCPUs (AMD EPYC).", "Together these used 53 vCPU-minutes."]}}